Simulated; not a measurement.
{"formula": "SrIn2S4", "space_group": "Fddd", "property": "orbital make-up of the electronic states", "method": {"name": "r²SCAN+rVV10, with Löwdin's projections of the states", "program": "our DFT code", "known_error": "In our tests on 61 crystals, our DFT code and VASP agreed within 0.05 eV on a centre and 1 point on a share nine times in ten, but another choice of orbitals often changes a share by 10 to 60% of itself, and typically moves a centre by 0.1 eV, or by 0.3 for an early metal's d and 0.7 for a metal's p."}, "notes": ["Our DFT code projects the states on free atoms' orbitals, made orthogonal by Löwdin's method, and our own script averages over energy, so counts and shares are approximate.", "A shell's centre is the mean energy of the middle 80% of its filled states, over all its element's atoms, and its marks are the means around their 10% and 90% points. Its count includes its share of the bonds, so a formally empty shell has one too.", "Energies are from the valence-band top, and states are counted down to −17 eV. A shell may have gaps between its marks, so its centre is a mean and needn't be a level. Weight in a distant band can pull a mark far out, and the centre too.", "The shares of the highest filled and the lowest empty state are means over any states that are degenerate with them. Those within 0.3 eV can differ, since a flatter band nearby can outweigh that state.", "The rest of the states lies in shells that aren't named, such as most elements' outer s, or in no orbital, as between the atoms. At the lowest empty state it is so large that the named shells are a poor description. Most metals' empty p shells aren't projected on, so their neighbours' counts and shares take in part of that weight.", "The empty d shell of Sr is projected on for the shares, and not for the counts.", "The d shell of Sr is wide enough to take in part of the neighbours' states, so its weight in the filled states can be too high.", "These states are calculated without spin–orbit coupling, which would split In 5p.", "The remaining notes are on the crystal's structure and ground state.", "The gap in r²SCAN+rVV10 is typically 20 to 30% too narrow, by our tests."], "structure": {"origin_choice": 2, "cell": {"a": 13.066, "b": 20.901, "c": 21.098}, "sites": [["Sr", "8a", 0.125, 0.125, 0.125], ["Sr", "8b", 0.125, 0.125, 0.625], ["Sr", "16f", 0.125, 0.3717, 0.125], ["In", "32h", 0.0911, 0, 0.9464], ["In", "32h", 0.1242, 0.2507, 0.488], ["S", "32h", -0.0011, 0.0895, 0.9997], ["S", "32h", 0.006, 0.0016, 0.1565], ["S", "32h", 0.0014, 0.0888, 0.5], ["S", "32h", 0.0182, -0.0014, 0.6628]], "relaxed_in": "r²SCAN+rVV10", "starting_structure": "a measured one from the Crystallography Open Database"}, "values": {"filled_shells": {"In 5s": {"electrons_per_atom": 0.9, "centre_eV": -5.76, "lower_mark_eV": -12.2, "upper_mark_eV": -3.2}, "In 5p": {"electrons_per_atom": 1.5, "centre_eV": null, "lower_mark_eV": null, "upper_mark_eV": -1.2}, "S 3p": {"electrons_per_atom": 4.9, "centre_eV": -1.65, "lower_mark_eV": -4.1, "upper_mark_eV": -0.4}}, "shares_within_0.3_eV_of_the_valence_band_top_percent": {"S 3p": 94, "Sr 4d": 2, "In 5p": 1, "the rest": 3}, "shares_within_0.3_eV_of_the_conduction_band_bottom_percent": {"In 5s": 34, "S 3p": 27, "In 5p": 3, "Sr 4d": 1, "the rest": 35}, "shares_of_the_highest_filled_state_percent": {"S 3p": 96, "In 5p": 1, "Sr 4d": 1, "the rest": 2}, "shares_of_the_lowest_empty_state_percent": {"In 5s": 33, "S 3p": 23, "In 5p": 2, "the rest": 43}}, "ground_state": {"method": "r²SCAN+rVV10", "program": "our DFT code", "energy_above_hull_meV_per_atom": 0, "magnetic_order": "none"}, "notes_on_the_results": {"notes": ["Part of In 5p lies far down, among the s bands, which pull its lower mark down to −12.1 eV, and can pull its centre too, which comes out at −5.35 eV, so neither is given as a value."]}, "run_times": {"this_property": ["Our DFT code, r²SCAN+rVV10 single point with density of states, 2 runs (56 atoms, 3×3×3 k-mesh, 6×6×6 k-mesh for the density of states): 4.5 to 7.7 min each on 16 vCPUs (AMD EPYC).", "Of these, the runs added for the analysis of the shells (methods run: r²SCAN+rVV10) used 73 vCPU-minutes.", "Of these, the runs added for the analysis of the band edges (methods run: r²SCAN+rVV10) used 2.0 vCPU-hours.", "A calculation may also rest on runs that weren't added for it."]}}